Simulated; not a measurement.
{"formula": "RuTa3S8", "space_group": "Imm2", "property": "band gap", "method": {"name": "HSE06, without phonons or spin–orbit coupling", "program": "dft", "known_error": "In our tests HSE06 left no gap in two magnets that are measured to have one of about 1 eV or more."}, "notes": ["The calculation keeps the crystal's symmetry, so it could miss a gap that needs orbitals or charges to order, or atoms to pair.", "Spin–orbit coupling, which is left out, can open a gap in a partly filled 4d or 5d shell.", "An atomic sphere holds only a third to three quarters of a 4d or 5d ion's spin.", "The remaining notes are on the crystal's structure and ground state.", "r²SCAN+rVV10 can give a metal moments that are too large, or that the real one lacks, and can choose the wrong order."], "structure": {"cell": {"a": 3.326, "b": 24.214, "c": 5.633}, "sites": [["Ru", "2a", 0, 0, 0], ["Ta", "2b", 0, 0.5, -0.0073], ["Ta", "4d", 0, 0.2503, 0.0081], ["S", "4d", 0, 0.0639, 0.3253], ["S", "4d", 0, 0.1849, 0.6748], ["S", "4d", 0, 0.3142, 0.6732], ["S", "4d", 0, 0.4397, 0.3386]], "relaxed_in": "r²SCAN+rVV10", "starting_structure": "a calculated one, made by putting other elements into a structure from the Materials Project or the Crystallography Open Database and relaxing it with the learned potential PET-OMat"}, "values": {"band_gap_eV": 0.0, "sizes_of_the_largest_moments_within_atomic_spheres_μB": {"Ta": 0.33}}, "ground_state": {"method": "r²SCAN+rVV10", "program": "dft", "energy_above_hull_meV_per_atom": 50, "band_gap_eV": 0.0, "band_gap_with_spin_orbit_eV": 0.0, "magnetic_order": "antiferromagnetic"}, "run_times": {"this_property": ["HSE06 single point with band energies, 2 runs (24 atoms, 45 k-points, bands at 7 k-points, spin-polarised): 1.8 min each on 32 vCPUs (AMD EPYC).", "PBEsol+U single point, 5 runs (24 atoms, 10 k-points, spin-polarised): 15 to 40 s each on 4 vCPUs (AMD EPYC), summing to 1.9 min.", "PBEsol+U search for the lowest filling of the orbitals (24 atoms, 10 k-points, spin-polarised, light settings): 76 s on 4 vCPUs (AMD EPYC).", "Together these used 2.2 vCPU-hours."]}}